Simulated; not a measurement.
{"subject": "Diffusion of one Ru adatom on Cu(100) with Ru in a quarter of its top layer", "series": ["Adatoms on Cu(100) with Ru in a quarter of its top layer, in which the adatom changes", "Ru adatoms on Cu(100), with a solute in a quarter of its top layer, in which the solute changes"], "substrate": "The cell has Cu₇₆Ru₄ and one adatom, in 10.08 × 10.08 Å at 90°, and is 22.6 Å high. It was cut from the fcc crystal (a = 3.564 Å in PBEsol), with close-packed rows along x, and its lowest 32 atoms are held. The added element's arrangement is a chosen model, p(2×2), and wasn't compared with others, such as mixed, clustered or misfitted ones. The clean slab was relaxed in each semilocal method, also from one random shake, which found nothing lower by over 0.02 eV. No other reconstruction was tried, whatever the real face does.", "method": {"PBEsol": "Plane-wave PAW in the DFT code, with a cutoff of 420 eV (the middle of a smooth one), 3 × 3 k-points centred on Γ, Gaussian smearing of 0.15 eV extrapolated to zero, and a dipole correction. Spin is collinear, with a free moment. Each site and saddle is converged to 0.03 eV/Å on DFT's own forces, and each saddle's DFT curvature along its path is negative or nearly zero, unless a doubt says otherwise. Forces had an SCF tolerance of 1e-6 eV an atom, which is looser than the default. Each energy had the default, and the program's search for lower electronic states. In a magnetic slab that search keeps the order of the slab's moments.", "r²SCAN+rVV10": "Converged in the same way at its own lattice constant (-0.1%), with a cutoff of 450 eV. PBEsol's points didn't give its barriers, so it had a search of its own, from those paths.", "RPBE": "Converged in the same way at its own lattice constant (+3.1%), with a cutoff of 420 eV. Its points began at PBEsol's, and it had no search of its own for other sites or paths.", "search": "The learned potential PET-MAD-S v1.6.0, corrected to this case's 29 PBEsol points, proposed the structures. From 9 unlike places it found 2 sites and traced 3 paths between sites, and 5 exchanges with one surface atom, of which DFT followed the lowest if it came within about 0.6 eV of the hops. Every energy here is DFT's, but which sites a saddle joins, and the stability of each point in other directions, rest on that corrected potential.", "left_out": "The energies have no zero-point or thermal part, and no spin–orbit coupling. The cell is neutral, and the surface has no defects but those named."}, "known_errors": ["No measurement on a strained, capped, alloyed or partly covered metal was compared. Against 87 measured barriers on flat faces, mostly of metals, r²SCAN+rVV10's median error is 26% (0.08 eV), more often too high than too low, which misses our mark of 20%. Between cases that share an adatom or a substrate and differ by over 0.1 eV, it has the right order in 169 of 186 pairs, with a mean error of 47% of the mean difference. The measurements have errors too, and those of different laboratories sometimes differ severalfold. On the 67 that all three have, the median errors are 25% in r²SCAN+rVV10, 26% in PBEsol and 19% in RPBE.", "Against 26 measured adsorption energies of metal atoms, nearly all on metals, r²SCAN+rVV10's median error is 26% (0.53 eV; always guessing the measured median gives 15%), and it binds too strongly in 21. That misses our mark of 10%.", "A harder search from other starts, begun on another potential, was made for 24 random cases of this sort. It changed none of 31 barriers by over 0.03 eV, and 2 more had a value in only one of the searches. Rearranged structures are only met by chance, and it met one over 0.1 eV below the usual search's lowest in 1 of those cases. In one its lowest site was 1.6 eV (20%) higher.", "In 15 random cases on flat metals, two more layers with a finer k-mesh and more vacuum changed barriers by a mean of 0.01 eV (2% of their mean size) and at most 0.03 eV, and adsorption energies by a mean of 0.04 eV (1% or less of their mean size) and at most 0.14 eV. In 1 case the larger cell gave no barrier. In one more the two cells' lowest sites were unlike structures, 2.8 eV apart.", "In 11 random cases on flat metals, a wider cell changed barriers by a mean of 0.01 eV (3% of their mean size) and at most 0.07 eV, and adsorption energies by a mean of 0.04 eV (1% of their mean size) and at most 0.11 eV. In one more the two cells' lowest sites were unlike structures, 1.1 eV apart."], "meanings": "An adsorption energy is from the clean slab and the free atom, and is negative where the atom binds. A barrier for hopping is the highest saddle on the lowest route that was found from the adatom's lowest site to a copy of it, less that site's energy. A structure counts as rearranged, and not as a site, if an atom of the slab has left its place, or if the adatom lies over 2 Å below where it would touch the slab from above (by covalent radii).", "doubts": ["Some of these results are doubtful; see the notes after them."], "energies_eV": {"barrier for hopping, in the easiest direction": {"PBEsol": 1.119, "r²SCAN+rVV10": 0.956, "RPBE": 1.013}, "adsorption energy": {"PBEsol": -5.633, "r²SCAN+rVV10": -4.72, "RPBE": -4.239}}, "not_found": ["The barrier for exchange with a surface atom isn't given in PBEsol, r²SCAN+rVV10 and RPBE, as a structure that it uses has a whole endless row of the surface slid along, which only so small a cell allows.", "The energy after an exchange from the adatom's lowest site isn't given in PBEsol, as a structure that it uses has a whole endless row of the surface slid along, which only so small a cell allows."], "agreement_between_methods": ["The barrier for hopping spans 0.163 eV among these 3 methods, or 16% of their mean size.", "The adsorption energy spans 1.394 eV among these 3 methods, or 29% of their mean size.", "They agree on the sign of each energy that more than one of them gives."], "rates_per_second": {"about": "At 25, 100, 250 and 400 °C, for crossing one copy of that saddle from the site that its barrier counts from, by transition-state theory with no tunnelling or recrossing. Every method takes PBEsol's prefactors, which treat the adatom alone, on a held slab, as a quantum harmonic oscillator. The prefactors haven't been checked against measurements, and an error of 0.1 eV in a barrier changes a rate 49-fold at 25 °C and 5.6-fold at 400 °C.", "hopping, in the easiest direction": {"prefactor": "4.9e12, 4.9e12, 4.8e12, 4.8e12 (from vibrations of 3.8, 3.9 and 6.1 THz at the site, and 3.1 and 6.0 THz across the saddle)", "PBEsol": "6.0e-7, 3.8e-3, 8.0e1, 2.0e4", "r²SCAN+rVV10": "3.4e-4, 6.0e-1, 3.0e3, 3.4e5", "RPBE": "3.7e-5, 1.0e-1, 8.5e2, 1.3e5", "fastest_over_slowest": "5.7e2, 1.6e2, 37, 17"}}, "routes_in_PBEsol": {"barrier for hopping, in the easiest direction": "Routes of this height span the whole plane. On the corrected potential one of them has 3 moves, of 2.3, 1.8 and 1.8 Å, and advances by (5.0, 0.0) Å."}, "sites_and_saddles_in_PBEsol": {"lowest site": {"place": "a fourfold hollow", "nearest_neighbours_A": "1 Ru at 2.22, 2 Cu at 2.43, 1 Cu at 2.49", "height_over_the_clean_slab's_outermost_atom_A": 1.53, "most_displaced_atom_of_the_slab": "Cu, by 0.12 Å", "adatom's_Bader_charge_e": -0.04, "adatom's_Hirshfeld_moment_muB": 1.02, "cell's_moment_muB": 2.32, "change_in_the_work_function_eV": -0.35, "atoms_around_the_adatom_A": "Ru 0.00 0.00 0.00; Ru -1.19 1.19 -1.46; Cu -1.20 -1.47 -1.52; Cu 1.47 1.20 -1.52; Cu 1.41 -1.41 -1.49; Cu 0.12 -0.12 -3.28; Cu -2.40 -0.12 -3.32; Cu 0.12 2.40 -3.32; Cu -1.14 3.66 -1.60; Cu -3.66 1.14 -1.60"}, "saddle of the hop": {"energy_over_the_lowest_site_eV": 1.119, "nearest_neighbours_A": "1 Cu at 2.28, 1 Ru at 2.38, 1 Cu at 2.48, 1 Ru at 2.73", "height_over_the_clean_slab's_outermost_atom_A": 1.39, "most_displaced_atom_of_the_slab": "Cu, by 0.76 Å", "adatom's_Bader_charge_e": -0.03, "adatom's_Hirshfeld_moment_muB": 1.32, "cell's_moment_muB": 3.27, "change_in_the_work_function_eV": -0.28, "adatom's_rough_share_of_the_motion_along_the_path": 0.56, "atoms_around_the_adatom_A": "Ru 0.00 0.00 0.00; Cu 0.31 0.54 -2.19; Ru -1.95 0.55 -1.25; Cu 0.47 -2.02 -1.37; Ru 2.44 0.40 -1.17; Cu -2.06 -1.99 -1.32; Cu 0.36 2.85 -1.40; Cu -1.03 -0.90 -3.30; Cu 1.74 -0.90 -3.28; Cu 2.97 -2.06 -1.36; Cu -1.07 1.88 -3.33; Cu -2.18 3.04 -1.39; Cu 1.78 1.83 -3.30"}, "saddle of the exchange, whose barrier isn't given": {"energy_over_the_lowest_site_eV": 0.402, "nearest_neighbours_A": "1 Ru at 2.24, 1 Cu at 2.37, 1 Cu at 2.44, 1 Cu at 2.46", "height_over_the_clean_slab's_outermost_atom_A": 1.3, "most_displaced_atom_of_the_slab": "Cu, by 1.11 Å, with its neighbours 1 Cu at 2.41, 1 Ru at 2.44, 1 Cu at 2.45, 1 Cu at 2.46, 1 Ru at 2.59, 1 Cu at 2.70, 1 Ru at 2.79 Å", "adatom's_Bader_charge_e": -0.03, "adatom's_Hirshfeld_moment_muB": 1.08, "cell's_moment_muB": 2.03, "change_in_the_work_function_eV": -0.19, "adatom's_rough_share_of_the_motion_along_the_path": 0.26, "atoms_around_the_adatom_A": "Ru 0.00 0.00 0.00; Ru 1.64 0.93 -1.21; Cu -1.67 -1.22 -1.17; Cu -0.94 1.99 -1.05; Cu 1.26 -1.73 -1.23; Cu 0.19 -0.31 -2.95; Cu -0.74 -3.34 -0.98; Ru -3.23 0.82 -1.31; Cu 0.36 2.18 -3.13; Cu 1.49 3.40 -1.35; Cu -2.26 -0.30 -3.26; Cu 2.77 -0.35 -3.07"}, "end of the exchange": {"energy_over_the_lowest_site_eV": -0.91, "nearest_neighbours_A": "1 Ru at 2.34, 1 Cu at 2.39, 1 Ru at 2.45, 1 Cu at 2.46, 2 Cu at 2.51, 1 Cu at 2.66", "height_over_the_clean_slab's_outermost_atom_A": 0.17, "most_displaced_atom_of_the_slab": "Cu, by 2.34 Å, with its neighbours 1 Cu at 2.34, 1 Ru at 2.39, 1 Cu at 2.52, 1 Ru at 2.66 Å", "adatom's_Bader_charge_e": -0.04, "adatom's_Hirshfeld_moment_muB": 0.0, "change_in_the_work_function_eV": -0.21, "atoms_around_the_adatom_A": "Ru 0.00 0.00 0.00; Ru 2.16 0.89 -0.13; Cu -1.42 -1.04 1.62; Ru -2.31 0.80 -0.08; Cu 1.16 -0.47 -2.12; Cu -1.36 -0.51 -2.05; Cu -0.11 2.51 0.08; Cu -0.16 -2.65 0.15; Cu 2.23 -1.65 -0.19; Cu 1.12 2.07 -2.04; Cu -1.35 2.05 -2.03; Cu -2.67 -1.73 -0.23; Cu 1.08 -2.97 -2.01; Cu -1.39 -3.01 -2.01; Cu -0.13 0.81 -3.81; Cu 2.25 3.41 -0.19; Cu 3.64 -0.41 -1.90; Cu -0.13 -1.73 -3.79; Cu -2.49 3.34 -0.19"}, "other site 1": {"energy_over_the_lowest_site_eV": 1.048, "nearest_neighbours_A": "1 Cu at 2.29, 2 Ru at 2.43, 2 Cu at 2.67", "height_over_the_clean_slab's_outermost_atom_A": 1.36, "most_displaced_atom_of_the_slab": "Cu, by 0.88 Å", "adatom's_Bader_charge_e": -0.06, "adatom's_Hirshfeld_moment_muB": 0.92, "cell's_moment_muB": 2.21, "change_in_the_work_function_eV": -0.29, "atoms_around_the_adatom_A": "Ru 0.00 0.00 0.00; Cu 0.00 0.00 -2.29; Ru 2.13 0.00 -1.17; Ru -2.14 0.00 -1.17; Cu 0.00 2.31 -1.33; Cu 0.00 -2.32 -1.33; Cu 2.54 2.50 -1.34; Cu -2.54 2.50 -1.34; Cu 2.54 -2.51 -1.34; Cu -2.54 -2.51 -1.34; Cu 1.43 1.40 -3.29; Cu -1.44 1.40 -3.29; Cu 1.43 -1.40 -3.29; Cu -1.44 -1.40 -3.29"}}, "in_the_other_searches": {"r²SCAN+rVV10": {"lowest site": {"place": "a fourfold hollow", "nearest_neighbours_A": "1 Ru at 2.29, 2 Cu at 2.44, 1 Cu at 2.48", "size_of_the_adatom's_moment_muB": 1.9}, "saddle of the easiest hop": {"nearest_neighbours_A": "1 Cu at 2.31, 1 Ru at 2.57, 1 Ru at 2.68, 1 Cu at 2.73", "size_of_the_adatom's_moment_muB": 2.22}}}, "clean_surface": {"work_function_eV": {"PBEsol": 4.93, "r²SCAN+rVV10": 4.81, "RPBE": 4.58}, "top_layer's_d_band_centre_from_the_Fermi_level_eV": {"PBEsol": {"Cu": -2.27, "Ru": -0.93}}, "largest_Hirshfeld_moment_of_an_atom_muB": {"PBEsol": 0.0, "r²SCAN+rVV10": 1.46, "RPBE": 0.95}}, "free_atom": {"moment_muB": {"PBEsol": 4.0, "r²SCAN+rVV10": 4.0, "RPBE": 4.0}}, "notes_on_the_results": {"doubts": ["For the saddle of the hop, the program warned in RPBE that it couldn't confirm the electronic state as the lowest.", "The clean slab is magnetic in r²SCAN+rVV10 (up to 1.46 μB on an atom) and RPBE (up to 0.95 μB on an atom), but not in PBEsol. That magnetism may be an error of the functional, which its values then carry."]}, "run_times": ["r²SCAN+rVV10 relaxation of a bulk metal in the DFT code (1 atoms): 8 s on 8 vCPUs (AMD EPYC).", "r²SCAN+rVV10 relaxation of a clean slab (80 atoms): 1,032 s on 16 vCPUs (AMD EPYC).", "PBEsol relaxation of a bulk metal in the DFT code (1 atoms): 7 s on 8 vCPUs (AMD EPYC).", "PBEsol relaxation of a clean slab, 2 runs (80 atoms): 104 to 1,097 s each on 16 vCPUs (AMD EPYC).", "search for sites and paths on the learned potential PET-MAD-S v1.6.0 (81 atoms): 540 s on 8 vCPUs (Intel Xeon).", "PBEsol single points that steer the search in the DFT code, 9 runs (81 atoms): 80 to 817 s each on 16 vCPUs (AMD EPYC, Intel Xeon).", "search for sites and paths on the learned potential PET-MAD-S v1.6.0, corrected to the DFT points so far, 6 runs (81 atoms): 504 to 1,329 s each on 8 vCPUs (AMD EPYC).", "PBEsol points that settle a minimum, and its search for lower states, in the DFT code, 3 runs (81 atoms): 655 to 2,029 s each on 16 vCPUs (AMD EPYC, AMD EPYC 9755).", "PBEsol points that settle a saddle, and its search for lower states, in the DFT code, 2 runs (81 atoms): 727 to 994 s each on 16 vCPUs (AMD EPYC, AMD EPYC 9R45).", "PBEsol single point of a clean slab, with the search for lower states, in the DFT code (80 atoms): 1,073 s on 16 vCPUs (AMD EPYC).", "PBEsol states of a free atom in the DFT code (1 atoms): 14 s on 8 vCPUs (AMD EPYC).", "PBEsol single points for the adatom's vibrations in the DFT code, 2 runs (81 atoms): 704 to 1,930 s each on 16 vCPUs (Intel Xeon).", "r²SCAN+rVV10 single point of a clean slab, with the search for lower states, in the DFT code (80 atoms): 2,014 s on 16 vCPUs (AMD EPYC).", "r²SCAN+rVV10 states of a free atom in the DFT code (1 atoms): 40 s on 8 vCPUs (AMD EPYC).", "r²SCAN+rVV10 points that settle a minimum, and its search for lower states, in the DFT code, 3 runs (81 atoms): 1,294 to 2,438 s each on 16 vCPUs (AMD EPYC, AMD EPYC 9R45, Intel Xeon).", "r²SCAN+rVV10 points that settle a saddle, and its search for lower states, in the DFT code, 2 runs (81 atoms): 3,964 to 5,459 s each on 16 vCPUs (AMD EPYC 9755).", "r²SCAN+rVV10 single points that steer the search in the DFT code, 8 runs (81 atoms): 251 to 1,446 s each on 16 vCPUs (AMD EPYC, AMD EPYC 9755, AMD EPYC 9R45, Intel Xeon).", "RPBE relaxation of a bulk metal in the DFT code (1 atoms): 6 s on 8 vCPUs (AMD EPYC).", "RPBE relaxation of a clean slab, 2 runs (80 atoms): 112 to 967 s each on 16 vCPUs (AMD EPYC).", "RPBE single point of a clean slab, with the search for lower states, in the DFT code (80 atoms): 1,193 s on 16 vCPUs (AMD EPYC).", "RPBE states of a free atom in the DFT code (1 atoms): 16 s on 8 vCPUs (AMD EPYC).", "RPBE points that settle a minimum, and its search for lower states, in the DFT code (81 atoms): 914 s on 16 vCPUs (AMD EPYC).", "RPBE points that settle a saddle, and its search for lower states, in the DFT code, 2 runs (81 atoms): 976 to 4,498 s each on 16 vCPUs (AMD EPYC, AMD EPYC 9755)."]}